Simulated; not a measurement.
{"conductor": "ScAl (CsCl type)", "space_group": "Pm-3m (221)", "shape": "a free-standing (110) film", "atoms_in_the_bare_cut's_repeat": "AlSc", "nominal_thickness_nm_at_r²SCAN's_lattice": 0.24, "series": ["The (110) films of ScAl (CsCl type)"], "about": "The ballistic conductance counts the channels that are open along the current, with the atoms at rest. It's the most that this perfect periodic structure could pass, with ideal contacts, and isn't a resistivity: a real line conducts far less once it's longer than a mean free path, and roughness can scatter its surface's states most.", "method": "Plane-wave PAW DFT in VASP, in r²SCAN, PBEsol and RPBE, at 450 eV, with the datasets Al and Sc_sv, about 15 Å of vacuum and no dipole correction. The structure is r²SCAN's, and in PBEsol and RPBE it's scaled evenly to that method's own bulk volume, without being relaxed again. The self-consistent run, which gives the work function, has a Gaussian smearing of 0.06 eV, and k-points that span 60 Å or more. In its fixed potential we took the bands and their slopes at 1655 k-points in r²SCAN, on a mesh that is 4 times as fine near the Fermi level. Our own script then continued each level linearly across its cell of that mesh, found the chemical potential at 300 K, and averaged the number of open channels over the electrons' energies. The bulk's values are calculated likewise, along the same direction. The nominal thickness is that of a layer that holds the conductor's atoms at the bulk's mean volume for an atom. The excess energy is at 0 K, over as much of the bulk crystal as its atoms make. 1 fΩ m² is 10⁻¹⁵ Ω m², and one quantum is 77.5 µS.", "structure_found_by": "It's a flat cut through the crystal. It keeps r²SCAN's bulk lattice along its plane, in the shortest repeat. PBEsol relaxed all its atoms, both as cut and from a shaken start with no symmetry. The shaken one ended no lower, to within 3 meV, so r²SCAN then relaxed the other. Longer repeats and other packings weren't searched, so it needn't be the lowest form, and a real film might reconstruct or break up. r²SCAN's relaxation has 0.1 eV of smearing, and k-points that span 40 Å or more. With those it also tried a start with parallel moments. The cell is 0.009 eV lower with moments, so it was relaxed again with them, and the other methods start from those. Each method's final run also started from larger moments, whose state is taken, with no further relaxation, if it's over 3 meV lower. Another magnetic order may be lower still.", "tests": "Our sums gave free electrons' exact conductance within 1% in one, two and three dimensions, but they can miscount at a node or a small gap, usually upwards, unless the mesh there is very fine. Several metals' bulk conductances are within about 1% of those that a second code, our DFT code, gave by another method, and CoSi's and CuAl2's within 3%. A finer mesh moved most tested bulks' by at most about 1%. In seven films, of Cu, Ru, Mo, NiAl, MoP, CoSi and NbAs, a cutoff of 600 eV, 5 Å more vacuum, denser k-points or a finer mesh for the bands moved r²SCAN's conductance by at most 1.1%, its excess energy by 0.4% and its work function by 0.03 eV (0.7%). ", "lab_check": "The conductance hasn't been checked against measurements. The work functions missed our check, on 24 clean faces of ten elements, in films of 1.5 nm or more, against Derry, Kern and Worth's recommended values (as arXiv:1902.07811 quotes them). On average r²SCAN's were 0.28 eV (5.9%) off, PBEsol's 0.20 eV (4.2%) and RPBE's 0.41 eV (8.7%), mostly too low, where our mark was 5%. Their changes between faces were 38 to 43% off, against a mark of 35%, though about 89% had the right sign.", "doubts": ["Some of these results are doubtful; see the notes after them."], "results": {"r²SCAN": {"ballistic_conductance_along": {"[001]": {"in_quanta_of_2e2_over_h_per_nm_of_width": 4.01, "per_area_of_the_cross_section_per_fOhm_m2": 1.3, "the_bulk's_per_fOhm_m2": 0.379, "over_the_bulk's": 3.44, "quanta_with_the_chemical_potential_shifted_by_eV": {"-0.2": 4.25, "-0.1": 4.23, "+0.1": 3.79, "+0.2": 3.61}, "percent_in_the_up_spin": 38, "conductivity_over_the_bulk's_if_all_states_had_one_lifetime": 3.8}, "[1-10]": {"in_quanta_of_2e2_over_h_per_nm_of_width": 1.96, "per_area_of_the_cross_section_per_fOhm_m2": 0.635, "the_bulk's_per_fOhm_m2": 0.387, "over_the_bulk's": 1.64, "quanta_with_the_chemical_potential_shifted_by_eV": {"-0.2": 2.74, "-0.1": 2.24, "+0.1": 1.79, "+0.2": 1.5}, "percent_in_the_up_spin": 56, "conductivity_over_the_bulk's_if_all_states_had_one_lifetime": 1.35}}, "density_of_states_at_the_chemical_potential_per_eV_and_atom_of_the_conductor": 1.14, "the_bulk's_density_of_states": 0.358, "work_function_eV": 4.23, "excess_energy_eV_per_atom": 1.398, "excess_energy_per_nominal_surface_J_m2": 1.39, "moments_in_the_atoms'_spheres_muB": {"least": 0.01, "most": 0.24, "sum": 0.25}}, "PBEsol": {"lengths_scaled_by": 0.992, "ballistic_conductance_along": {"[001]": {"in_quanta_of_2e2_over_h_per_nm_of_width": 4.41, "per_area_of_the_cross_section_per_fOhm_m2": 1.44, "the_bulk's_per_fOhm_m2": 0.372, "over_the_bulk's": 3.88, "quanta_with_the_chemical_potential_shifted_by_eV": {"-0.2": 4.96, "-0.1": 4.92, "+0.1": 3.92, "+0.2": 3.41}, "percent_in_the_up_spin": 40, "conductivity_over_the_bulk's_if_all_states_had_one_lifetime": 3.71}, "[1-10]": {"in_quanta_of_2e2_over_h_per_nm_of_width": 1.95, "per_area_of_the_cross_section_per_fOhm_m2": 0.637, "the_bulk's_per_fOhm_m2": 0.381, "over_the_bulk's": 1.67, "quanta_with_the_chemical_potential_shifted_by_eV": {"-0.2": 2.81, "-0.1": 2.52, "+0.1": 1.84, "+0.2": 2.08}, "percent_in_the_up_spin": 59, "conductivity_over_the_bulk's_if_all_states_had_one_lifetime": 0.836}}, "density_of_states_at_the_chemical_potential_per_eV_and_atom_of_the_conductor": 1.55, "the_bulk's_density_of_states": 0.38, "work_function_eV": 4.23, "excess_energy_eV_per_atom": 1.467, "excess_energy_per_nominal_surface_J_m2": 1.48, "moments_in_the_atoms'_spheres_muB": {"least": 0.02, "most": 0.16, "sum": 0.18}}, "RPBE": {"lengths_scaled_by": 1.011, "ballistic_conductance_along": {"[001]": {"in_quanta_of_2e2_over_h_per_nm_of_width": 4.1, "per_area_of_the_cross_section_per_fOhm_m2": 1.32, "the_bulk's_per_fOhm_m2": 0.379, "over_the_bulk's": 3.47, "quanta_with_the_chemical_potential_shifted_by_eV": {"-0.2": 4.79, "-0.1": 4.51, "+0.1": 3.73, "+0.2": 3.48}, "percent_in_the_up_spin": 39, "conductivity_over_the_bulk's_if_all_states_had_one_lifetime": 3.44}, "[1-10]": {"in_quanta_of_2e2_over_h_per_nm_of_width": 1.83, "per_area_of_the_cross_section_per_fOhm_m2": 0.588, "the_bulk's_per_fOhm_m2": 0.388, "over_the_bulk's": 1.52, "quanta_with_the_chemical_potential_shifted_by_eV": {"-0.2": 2.88, "-0.1": 2.33, "+0.1": 1.56, "+0.2": 1.64}, "percent_in_the_up_spin": 60, "conductivity_over_the_bulk's_if_all_states_had_one_lifetime": 0.869}}, "density_of_states_at_the_chemical_potential_per_eV_and_atom_of_the_conductor": 1.46, "the_bulk's_density_of_states": 0.407, "work_function_eV": 4.02, "excess_energy_eV_per_atom": 1.232, "excess_energy_per_nominal_surface_J_m2": 1.2, "moments_in_the_atoms'_spheres_muB": {"least": 0.02, "most": 0.18, "sum": 0.2}}}, "agreement_on_the_conductance_per_area": {"[001]": {"range_across_methods_as_percent_of_their_mean": 10, "it_is": "above the bulk's in every method"}, "[1-10]": {"range_across_methods_as_percent_of_their_mean": 8, "it_is": "above the bulk's in every method"}}, "inside_the_film": {"about": "In r²SCAN. The shares of the conductance along [001] weigh each state by its projections on the atoms' spheres, which favour d orbitals.", "layers": 1, "percent_of_the_conductance_by_layer_from_the_top": [["AlSc", 100.0]]}, "structure_in_r²SCAN": {"repeat_A": [[3.3735, 0.0, 0.0], [0.0, 4.7708, 0.0]], "currents'_directions": {"[001]": [1.0, 0.0, 0.0], "[1-10]": [0.0, 1.0, 0.0]}, "atoms_A": [["Al", 3.373, 2.385, 7.5], ["Sc", 1.687, 0.0, 7.5]], "their_moments_muB": [0.01, 0.19]}, "notes_on_the_results": {"doubts": ["The density hadn't fully settled in the relaxation's last step, so the structure and the moments that are listed with it are less sure.", "It has moments in r²SCAN, unlike the bulk in these runs. r²SCAN tends to overestimate a metal's moments, so they may be too large or spurious."]}, "run_times": ["r²SCAN relaxation of a bulk crystal, in VASP, 2 runs (2 atoms): 13 to 19 s each on 16 vCPUs (AMD EPYC, Intel Xeon).", "r²SCAN bands of a bulk crystal, in VASP (2 atoms): 175 s on 16 vCPUs (Intel Xeon).", "PBEsol relaxation of a bulk crystal, in VASP, 2 runs (2 atoms): 6 to 12 s each on 16 vCPUs (AMD EPYC, Intel Xeon).", "PBEsol bands of a bulk crystal, in VASP (2 atoms): 83 s on 16 vCPUs (AMD EPYC).", "RPBE relaxation of a bulk crystal, in VASP, 2 runs (2 atoms): 6 to 14 s each on 16 vCPUs (AMD EPYC, Intel Xeon).", "RPBE bands of a bulk crystal, in VASP (2 atoms): 83 s on 16 vCPUs (Intel Xeon).", "PBEsol relaxation of a film, in VASP, 2 runs (2 atoms): 12 to 43 s each on 16 vCPUs (AMD EPYC).", "r²SCAN relaxation of a film, in VASP, 2 runs (2 atoms): 44 to 181 s each on 16 vCPUs (AMD EPYC, Intel Xeon).", "r²SCAN single point of a film, in VASP, 2 runs (2 atoms): 82 to 265 s each on 16 vCPUs (AMD EPYC).", "r²SCAN bands of a film, in VASP (2 atoms): 4,328 s on 16 vCPUs (AMD EPYC).", "r²SCAN single point of a bulk crystal, in VASP (2 atoms): 79 s on 16 vCPUs (Intel Xeon).", "PBEsol bands of a film, in VASP (2 atoms): 739 s on 16 vCPUs (Intel Xeon).", "PBEsol single point of a film, in VASP (2 atoms): 85 s on 16 vCPUs (AMD EPYC).", "PBEsol single point of a bulk crystal, in VASP (2 atoms): 34 s on 16 vCPUs (AMD EPYC).", "RPBE bands of a film, in VASP (2 atoms): 975 s on 16 vCPUs (AMD EPYC).", "RPBE single point of a film, in VASP (2 atoms): 66 s on 16 vCPUs (AMD EPYC).", "RPBE single point of a bulk crystal, in VASP (2 atoms): 24 s on 16 vCPUs (AMD EPYC)."]}